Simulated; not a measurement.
{"title": "Diffusion of Mo through Al, by vacancies", "series": ["Guests in Al, on the host's site", "Mo in elemental metals, on the host's site"], "method": "Plane-wave PAW DFT in our DFT code, in a neutral periodic cell of the ideal crystal, of fixed size, at 0 K, with no zero-point energy or spin–orbit coupling. The learned potential PET-MAD-S 1.6 proposed starting structures, and gives none of the values. r²SCAN relaxed them with quicker settings: a 2×2×2 k-mesh, a smearing of 0.2 eV, coarser grids, larger cores for a host's late metals, and plane waves that fade out around 390 eV. r²SCAN's energies are single points at those structures, on a 9×9×9 mesh (interpolated from a coarser one) with that cutoff at 450 eV and a search for lower electronic and magnetic states, and are extrapolated from a smearing of 0.1 eV to none. PBEsol, RPBE and optB86b-vdW gave single points on the coarse mesh, with spin only where r²SCAN has moments and with those structures stretched to each one's own lattice, and take r²SCAN's correction for the mesh.", "search": "The potential found 3 forms and tried 35 paths between them. r²SCAN then made 5 relaxations, screened the saddles that could matter by single points, and made 3 climbing-image elastic bands, from bent starts. No saddle's vibrations were calculated. The search allows one vacancy, within 5.1 Å of the guest, and at most one host atom on a wrong site, so it leaves out clusters of vacancies. This is diffusion through the perfect lattice, while in a real film grain boundaries are often much faster.", "definitions": "The migration barrier is the highest saddle of the lowest path found on which the guest can travel without end, over the defect's lowest form. The pair has to travel as a whole, so the vacancy must also get round the guest, or leave it and come back. A binding energy is positive where the two attract. The activation energies are the highest saddle over the lone guest on its site, with and without the cost of making the vacancy, and hold at low temperature while few guests are paired. But where a vacancy costs less than the binding energy, most guests on these sites are paired in equilibrium, so the one with equilibrium vacancies counts from the pair, and equals the migration barrier. Clusters aren't allowed for. A guest that prefers another sort of site has to pay that difference too. A removed host atom joins the host. A relaxation volume is by how much the defect would swell a free crystal, and directions are on the conventional cell's three axes.", "known_errors": "Against measurements, the main method's activation energies were 7% off on average (0.23 eV, and at worst 32% too low, for Pt in Pt) for self-diffusion in 9 metals, and 6% off on average (0.22 eV, and at worst 17% too high, for Al in Zr) for 14 solutes in Ni, W, Ti and Zr. Differences between guests in one host were off by 0.28 eV, which is 74% of their mean size, and 10 of the 11 over 0.3 eV had the right sign. That misses our mark for the differences. The barrier wasn't checked apart from the other terms. In tests, a final mesh 1.6 times as dense moved 9 barriers by 0.01 eV on average (0.4% of their size, and 0.03 eV at most), and 21 vacancies' formation energies by 0.03 eV on average (1.4% of their size, and 0.13 eV at most). Cells of twice the size moved 14 barriers by 0.09 eV on average (3.0% of their size, and 0.39 eV at most), and 12 vacancies' formation energies by 0.07 eV on average (2.3% of their size, and 0.29 eV at most). VASP in our DFT code's place moved 7 barriers by 0.01 eV on average (0.3% of their size, and 0.02 eV at most), and 4 vacancies' formation energies by 0.01 eV on average (0.3% of their size, and 0.02 eV at most). The search can miss a lower path or form. Of 53 routes that a test searched again, twice as hard and with other potentials, 4 ended with a saddle or a resting form over 0.1 eV lower, and 2 with one that much higher, by up to 23% of the barrier. Binding energies are less sure in proportion. The denser mesh moved 7 of them by 0.03 eV on average (9% of their size, and 0.06 eV at most), and the larger cells moved 10 by 0.04 eV (10%, and 0.14 eV at most).", "host": {"name": "Al", "structure": "face-centred cubic", "space_group": "Fm-3m (225)", "r²SCAN lattice constants, Å": [3.995, 3.995, 3.995], "r²SCAN bulk modulus, GPa": 91, "supercell": "108 sites, at least 11.98 Å from their images"}, "values": {"migration barrier, eV": {"r²SCAN": 2.5, "PBEsol": 2.3, "RPBE": 2.18, "optB86b-vdW": 2.23}, "vacancy's formation energy, eV": {"r²SCAN": 0.73, "PBEsol": 0.69, "RPBE": 0.55, "optB86b-vdW": 0.52}, "activation energy with equilibrium vacancies, eV": {"r²SCAN": 3.18, "PBEsol": 2.96, "RPBE": 2.7, "optB86b-vdW": 2.73}, "binding energy of the lowest pair, eV": {"r²SCAN": 0.05, "PBEsol": 0.03, "RPBE": 0.02, "optB86b-vdW": 0.02}, "activation energy at a fixed concentration of vacancies, eV": {"r²SCAN": 2.45, "PBEsol": 2.27, "RPBE": 2.16, "optB86b-vdW": 2.21}, "r²SCAN binding energy of a pair 4.89 Å apart, eV": -0.04, "the path's highest hop that moves the guest": {"in which": "the guest moves 3.04 Å", "its top over the lowest pair, eV": {"r²SCAN": 2.5, "PBEsol": 2.3, "RPBE": 2.18, "optB86b-vdW": 2.23}}, "directions": "That barrier is for travel in all three dimensions.", "agreement": "r²SCAN, PBEsol, RPBE and optB86b-vdW put the migration barrier from 2.18 to 2.50 eV, a spread of 13% of r²SCAN's value."}, "rates": {"about": "Each is log₁₀ of a rate in s⁻¹, as ν exp(−E/kT) with that functional's energy. ν is 3.5 THz, the frequency in a sine-shaped well of the limiting hop's r²SCAN height, length and mass. That leaves out the entropy and the number of equivalent hops, which can add two or more decades, and an error of 0.1 eV is 0.75 decades at 400 °C.", "one pair's passages over the highest saddle": {"100 °C": {"r²SCAN": -21.2, "PBEsol": -18.5, "RPBE": -16.8, "optB86b-vdW": -17.5}, "400 °C": {"r²SCAN": -6.2, "PBEsol": -4.6, "RPBE": -3.7, "optB86b-vdW": -4.1}, "800 °C": {"r²SCAN": 0.8, "PBEsol": 1.8, "RPBE": 2.3, "optB86b-vdW": 2.1}}, "one guest atom's, with equilibrium vacancies": {"100 °C": {"r²SCAN": -30.4, "PBEsol": -27.4, "RPBE": -23.9, "optB86b-vdW": -24.3}, "400 °C": {"r²SCAN": -11.3, "PBEsol": -9.6, "RPBE": -7.7, "optB86b-vdW": -7.9}, "800 °C": {"r²SCAN": -2.4, "PBEsol": -1.3, "RPBE": -0.1, "optB86b-vdW": -0.3}}}, "the lowest form, in r²SCAN": {"form": "The guest is on a site of Al, 0.03 Å from its centre. Empty site: Al (4.0 Å from the guest).", "guest's nearest atoms' distances, Å": {"Al": [2.77, 2.77, 2.77, 2.77, 2.78, 2.78, 2.78, 2.78, 2.79, 2.79, 2.79, 2.79]}, "guest's moment, μB": 0.0, "relaxation volume, Å³": -7.5, "atoms around the guest (x y z from it, Å)": "Al 0.00 1.96 1.95; Al -1.96 0.00 1.95; Al 1.96 0.00 1.95; Al 0.00 -1.96 1.95; Al -1.97 1.97 -0.03; Al 1.97 1.97 -0.03; Al -1.97 -1.97 -0.03; Al 1.97 -1.97 -0.03; Al -1.96 0.00 -1.99; Al 0.00 1.96 -1.99; Al 1.96 0.00 -1.99; Al 0.00 -1.96 -1.99"}, "the highest saddle, in r²SCAN": {"on a hop in which": "the guest moves 3.04 Å", "guest's nearest atoms' distances, Å": {"Al": [2.58, 2.58, 2.59, 2.59, 2.93, 2.93, 2.96, 2.96]}, "guest's Bader charge, e": -1.61, "guest's Bader volume, Å³": 28.0, "guest's moment, μB": 0.96, "relaxation volume, Å³": -5.2, "atoms around the guest (x y z from it, Å)": "Al -0.99 -2.17 0.99; Al -0.99 2.17 0.98; Al 1.01 -2.16 -1.01; Al 1.01 2.16 -1.01; Al -0.87 0.00 2.80; Al -2.80 0.00 0.87; Al 2.82 0.00 -0.89; Al 0.89 0.00 -2.82"}, "path": {"about": "Energies here are r²SCAN's with the quicker settings, over form A, which is the lowest with the final ones. These hops can be repeated without end, and each round advances the guest by 1.41 Å along [1 -1 0] on average.", "forms": {"A": {"energy, eV": 0.0, "form": "The guest is on a site of Al, 0.03 Å from its centre. Empty site: Al (4.0 Å from the guest)."}, "B": {"energy, eV": 0.0, "form": "The guest is on a site of Al, 0.01 Å from its centre. Empty site: Al (4.9 Å from the guest)."}, "C": {"energy, eV": 0.3, "form": "The guest is on a site of Al, 0.11 Å from its centre. Empty site: Al (2.9 Å from the guest)."}}, "hops": [{"from": "B", "to": "C", "in which": "an atom of Al moves 2.79 Å", "top, eV": 1.06}, {"from": "C", "to": "C", "in which": "the guest moves 3.04 Å", "top, eV": 2.58}, {"from": "C", "to": "B", "in which": "an atom of Al moves 2.79 Å", "top, eV": 1.06}]}, "run_times": ["r²SCAN relaxation of the perfect supercell, in our DFT code (108 atoms): 19 s on 16 vCPUs (AMD EPYC).", "r²SCAN single points at the full cutoff, on the fine mesh with a search for lower electronic states, and on the coarse mesh, in our DFT code, 6 runs (107 to 108 atoms): 19 to 31 s each on one H100.", "single points in PBEsol, RPBE, optB86b-vdW, in our DFT code, 4 runs (107 to 108 atoms): 8 to 32 s each on one H100.", "relaxations of a reference crystal or molecule in each functional, in our DFT code, 4 runs (1 atoms): 5 to 11 s each on 8 vCPUs (AMD EPYC).", "a search for forms and paths with the learned potential PET-MAD-S 1.6, which only proposes structures (107 atoms): 525 s on 8 vCPUs (AMD EPYC).", "a stretch of the search for the lowest path, which is many r²SCAN relaxations and elastic bands, in our DFT code (107 atoms): 64 s on one H100.", "a search for single sites' forms with the learned potential PET-MAD-S 1.6, which only proposes structures, 2 runs (107 to 108 atoms): 85 to 176 s each on 4 vCPUs (AMD EPYC, Intel Xeon).", "r²SCAN relaxations of one site, in our DFT code, 2 runs (107 to 108 atoms): 16 to 73 s each on 8 vCPUs (AMD EPYC, AMD EPYC 9755)."]}